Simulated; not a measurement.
{"formula": "LaAl12", "space_group": "I4/mmm", "property": "relaxed structure and formation energy", "method": {"name": "r²SCAN", "program": "dft", "known_error": "On alloys and other crystals with few anions or none in our tests, it missed measured formation enthalpies by 0.05 eV per atom and volumes by 1.5% on average. Its competing phases and elements may have used any of our builds. Put on one zero, their energies agreed within 0.13 meV per atom in nine of ten, but about one magnetic run in fifty ended in another state."}, "notes": ["A learned potential took the relaxation's first steps, and DFT finished it. No distortion of lower symmetry was looked for, except any that an order of spins or orbitals brings, so the crystal may be unstable against one.", "The hull is built from a list of measured and predicted phases of these elements, in the same method. Most of those were relaxed by a learned potential and then loosely by DFT, which in a few left the potential's cell as it was.", "The states at the Fermi level are averaged over about 0.1 eV.", "A label such as Al1 counts that element's sites, in the structure's order.", "The formation energy is relative to double hcp La and fcc Al.", "Our list of phases has no other structure of this formula, so none was compared."], "structure": {"cell": {"a": 9.257, "c": 5.382}, "sites": [["La", "2a", 0, 0, 0], ["Al", "8f", 0.25, 0.25, 0.25], ["Al", "8i", 0.3566, 0, 0], ["Al", "8j", 0.277, 0.5, 0]], "relaxed_in": "r²SCAN", "before_relaxation": {"source": "a calculated one from the Alexandria database", "space_group": "I4/mmm", "cell": {"a": 9.312, "c": 5.436}, "sites": [["La", "2a", 0, 0, 0], ["Al", "8f", 0.25, 0.25, 0.25], ["Al", "8i", 0.357, 0, 0], ["Al", "8j", 0.2783, 0.5, 0]]}}, "values": {"formation_energy_eV_per_atom": -0.125, "energy_above_hull_meV_per_atom": 23, "cohesive_energy_eV_per_atom": 3.74, "band_gap_eV": 0.0, "states_at_fermi_level_per_eV_per_atom": 0.41, "unenhanced_sommerfeld_coefficient_mJ_per_K2_per_mol_of_atoms": 0.96, "density_g_per_cm3": 3.33, "volume_Å3_per_atom": 17.74, "magnetic_order": "none", "dimensions_of_bonding": 3, "is_polar": false, "nearest_neighbours_Å": {"Al–Al": 2.65, "La–Al": 3.3}, "neighbours": {"La": "20 Al (4 at 3.30, 8 at 3.39 and 8 at 3.54 Å)", "Al1": "10 Al (6 at 2.69 and 4 at 2.85 Å) and 2 La at 3.54 Å [icosahedron]", "Al2": "13 Al at 2.65 to 3.28 Å and 1 La at 3.30 Å", "Al3": "10 Al at 2.69 to 2.96 Å and 2 La at 3.39 Å [distorted icosahedron]"}, "lowest_mixture_of_other_formulas": [{"formula": "Al", "share_of_atoms": 0.641}, {"formula": "La3Al11", "space_group": "Immm", "share_of_atoms": 0.359, "formation_energy_eV_per_atom": -0.414, "structure_is_from": "the Materials Project"}], "energy_above_that_mixture_meV_per_atom": 23}, "notes_on_the_results": {"notes": ["The relaxed crystal is itself among the listed phases, one from Alexandria.", "No moments survive from a start with parallel spins."]}, "run_times": {"relaxation_and_ground_state": ["The learned potential PET-MAD, first guess at the structure, which DFT may not use (13 atoms): 13 s on 4 vCPUs (Intel Xeon).", "r²SCAN single point, 4 runs (13 atoms): from 6 s (160 k-points, light settings) to 12 s (160 k-points, spin-polarised, light settings) on 4 vCPUs (AMD EPYC), summing to 35 s.", "r²SCAN relaxation, 2 runs (13 atoms, 4 steps): 6 s (160 k-points) and 10 s (384 k-points) on 16 vCPUs (AMD EPYC).", "r²SCAN single point with band energies (13 atoms, 180 k-points, bands at 94 k-points): 7 s on 16 vCPUs (AMD EPYC).", "Together these used 9.3 vCPU-minutes."]}}